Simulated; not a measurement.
{"formula": "Yb2AlGe3", "space_group": "Pnma", "property": "orbital make-up of the electronic states", "method": {"name": "r²SCAN, with Löwdin's projections of the states", "program": "our DFT code", "known_error": "In our tests on 61 crystals, our DFT code and VASP agreed within 0.05 eV on a centre and 1 point on a share nine times in ten, but another choice of orbitals often changes a share by 10 to 60% of itself, and typically moves a centre by 0.1 eV, or by 0.3 for an early metal's d and 0.7 for a metal's p."}, "notes": ["Our DFT code projects the states on free atoms' orbitals, made orthogonal by Löwdin's method, and our own script averages over energy, so counts and shares are approximate.", "A shell's centre is the mean energy of the middle 80% of its filled states, over all its element's atoms, and its marks are the means around their 10% and 90% points. Its count includes its share of the bonds, so a formally empty shell has one too.", "Energies are from the Fermi level, and states are counted down to −12 eV, or −17 for Yb 5d, Al 3p, Ge 4s and Ge 4p. A shell may have gaps between its marks, so its centre is a mean and needn't be a level. Weight in a distant band can pull a mark far out, and the centre too.", "Densities of states are of both spins, and are converged to about 5%, except beside narrow peaks and in dips. Those at the Fermi level are averaged over about 0.1 eV, so beside a steep edge they take in its tail.", "The rest of the states lies in shells that aren't named, such as most elements' outer s, or in no orbital, as between the atoms. Most metals' empty p shells aren't projected on, so their neighbours' counts and shares take in part of that weight.", "The d shell of Yb is wide enough to take in part of the neighbours' states, so its weight in the filled states and at the Fermi level can be too high.", "These states are calculated without spin–orbit coupling, which would split Yb 4f.", "The remaining notes are on the crystal's structure and ground state.", "r²SCAN binds trivalent Yb too weakly, by about 0.6 eV for each Yb atom beyond its usual error, and divalent YbCl₂ by 0.4, in our tests against measurement. It also puts Yb's filled 4f levels too high, which narrows the gap of a compound of divalent Yb or closes it."], "caution": "The crystal's structure or ground state is in some doubt; see the notes after the results.", "values": {"filled_shells": {"Yb 5d": {"electrons_per_atom": 1.8, "centre_eV": -3.83, "lower_mark_eV": -9.8, "upper_mark_eV": -0.6}, "Yb 4f": {"electrons_per_atom": 13.7, "centre_eV": -0.29, "lower_mark_eV": -0.4, "upper_mark_eV": -0.2}, "Al 3p": {"electrons_per_atom": 1.9, "centre_eV": -4.33, "lower_mark_eV": -9.5, "upper_mark_eV": -1.3}, "Ge 4s": {"electrons_per_atom": 1.2, "centre_eV": -8.61, "lower_mark_eV": -11.1, "upper_mark_eV": -3.8}, "Ge 4p": {"electrons_per_atom": 2.8, "centre_eV": -2.8, "lower_mark_eV": -6.4, "upper_mark_eV": -0.9}}, "states_at_the_fermi_level_per_eV_per_atom": 0.73, "mean_states_per_eV_per_atom_in_ranges_from_the_fermi_level": {"−1.5 to 0 eV": 3.38, "−0.3 to 0 eV": 9.19, "0 to 0.3 eV": 0.37, "0 to 1.5 eV": 0.38}, "shares_at_the_fermi_level_percent": {"Yb 4f": 68, "Ge 4p": 15, "Yb 5d": 12, "Al 3p": 2, "Ge 4s": 1, "the rest": 2}, "states_at_the_fermi_level_per_eV_per_atom_of_its_element": {"Yb 5d": 0.26, "Yb 4f": 1.49, "Al 3p": 0.1, "Ge 4s": 0.013, "Ge 4p": 0.22}}, "structure": {"cell": {"a": 6.829, "b": 4.157, "c": 18.081}, "sites": [["Yb", "4c", 0.1678, 0.25, 0.0826], ["Yb", "4c", 0.1943, 0.25, 0.2987], ["Al", "4c", 0.4572, 0.25, 0.9403], ["Ge", "4c", 0.1239, 0.25, 0.6866], ["Ge", "4c", 0.2482, 0.25, 0.4657], ["Ge", "4c", 0.4913, 0.25, 0.685]], "relaxed_in": "r²SCAN", "starting_structure": "a calculated one from the Materials Project"}, "ground_state": {"method": "r²SCAN", "program": "our DFT code", "energy_above_hull_meV_per_atom": 0, "magnetic_order": "none"}, "notes_on_the_results": {"notes": ["Within 1.5 eV of the Fermi level the density of states, per eV and atom and averaged over about 0.1 eV, is highest (19.99) at −0.30 eV. It stays above half of that from −0.38 to −0.18 eV. Within 1.5 eV of the Fermi level it is lowest (0.14) at +0.60 eV.", "The remaining notes are on the crystal's structure and ground state.", "Spin–orbit coupling takes the ground state's density of states at the Fermi level from 0.73 to 2.56 per eV per atom. So large a change may come from a sharp peak, and is then unreliable."]}, "run_times": {"this_property": ["Our DFT code, r²SCAN single point with density of states (24 atoms, 135 k-points, 640-point k-mesh for the density of states): 2.8 min on 16 vCPUs (AMD EPYC)."]}}